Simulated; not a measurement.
{"formula": "Rb2HgAcF8", "space_group": "P-1", "property": "Bader charges", "method": {"name": "r²SCAN, with Bader's analysis of the density", "program": "our DFT code", "known_error": "In our tests on over 100 crystals, our DFT code's and VASP's mean charges of an element differed by 0.01 e in the median, and by about 0.3 e at most, in perchlorates, where our DFT code's match a calculation with all the electrons."}, "notes": ["Sites are numbered by element in the order of the structure's list, and are given only where an element's atoms differ by 0.05 e or more.", "A Bader charge is not an oxidation state: in a salt it's usually smaller, and in an alloy it also counts how the atoms share the space.", "Our own script averages the atoms' charges, and gives any maximum of the density on a bond between two like atoms of a non-metal or metalloid to those atoms.", "The values leave out spin–orbit coupling.", "The remaining notes are on the crystal's structure and ground state.", "r²SCAN can choose the wrong magnetic order, or give one to a crystal that really has none."], "caution": "The crystal's structure or ground state is in some doubt; see the notes after the results.", "values": {"mean_charges_e": {"Rb": 0.91, "Hg": 1.61, "Ac": 2.48, "F": -0.74}, "charges_of_unlike_sites_e": {"F1": -0.83, "F2": -0.67, "F3": -0.62, "F4": -0.84}, "mean_basin_volumes_Å3": {"Rb": 24.9, "Hg": 16.8, "Ac": 21.9, "F": 15.8}}, "structure": {"cell": {"a": 4.224, "b": 6.479, "c": 8.208, "alpha": 86.42, "beta": 89.37, "gamma": 86.14}, "sites": [["Rb", "2i", 0.4994, 0.5001, 0.7612], ["Hg", "1a", 0, 0, 0], ["Ac", "1b", 0, 0, 0.5], ["F", "2i", 0.0333, 0.2287, 0.256], ["F", "2i", 0.0457, 0.1839, 0.7788], ["F", "2i", 0.4075, 0.8109, 0.9851], ["F", "2i", 0.4917, 0.2127, 0.5196]], "relaxed_in": "r²SCAN", "starting_structure": "a calculated one from the Alexandria database"}, "ground_state": {"method": "r²SCAN", "program": "our DFT code", "energy_above_hull_meV_per_atom": 59, "magnetic_order": "ferromagnetic", "kind_of_order_is_decided_in_this_method": false}, "notes_on_the_results": {"notes": ["The basins leave out 4% of the cell, where the density is under 0.001 electrons per bohr³.", "The remaining notes are on the crystal's structure and ground state.", "The magnetic order is undecided, since the lowest states are too close to rank with confidence.", "At its size, the gap in r²SCAN is typically 20 to 40% too narrow, by our tests, and can be under half the real one."]}, "run_times": {"this_property": ["Our DFT code, r²SCAN single point with Bader charges (12 atoms, 180 k-points, spin-polarised): 87 s on 16 vCPUs (Intel Xeon)."]}}